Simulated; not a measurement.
{"formula": "TiPt8", "space_group": "I4/mmm", "property": "surface energy and work function", "of": {"face": "(3 0 1)", "termination": "TiPt8, with TiPt8 at 2.27 Å beneath it as cut"}, "method": {"name": "r²SCAN on a slab", "program": "dft", "known_error": "In our r²SCAN tests, work functions were 0.2 eV too low on average and up to 0.7 (37 faces of 16 crystals), and five elements' mean surface energies within 21% of measurement; compounds' are untested."}, "notes": ["The surface stress is rough: in our test on one face of a metal, it went from 0.8 to 1.9 N/m with the mesh and the thickness.", "The cut breaks 34.9 Pt–Pt (2.70 to 2.86 Å) and 10.0 Ti–Pt (2.74 Å) bonds per nm², for the two new faces together.", "The slab is bare and stoichiometric. A learned potential (PET-OMat) chose its cut and starting positions, from which r²SCAN relaxed it. A reconstruction may have been missed, and no other thickness was tried.", "The values leave out spin–orbit coupling."], "structure": {"cell": {"a": 8.346, "c": 3.915}, "sites": [["Ti", "2a", 0, 0, 0], ["Pt", "8h", 0.3382, 0.3382, 0], ["Pt", "8i", 0.3289, 0, 0]], "relaxed_in": "r²SCAN", "starting_structure": "a measured one from the Crystallography Open Database", "slab": {"atoms": 45, "thickness_A": 11.3, "surface_cell": {"a": 8.33, "b": 8.33, "gamma": 60.2}}}, "values": {"surface_energy_J_per_m2": 1.86, "work_function_eV": 5.41, "tensile_surface_stress_averaged_over_directions_N_per_m": 4.3, "outer_atoms_move_out_from_slab_middle_A": {"Pt": {"least": -0.07, "greatest": 0.06}, "Ti": -0.14}}, "ground_state": {"method": "r²SCAN", "program": "dft", "energy_above_hull_meV_per_atom": 0, "magnetic_order": "none"}, "run_times": {"this_property": ["The learned potential PET-OMat, first guess at the structure, which DFT may not use (9 atoms): 7 s on 4 vCPUs (Intel Xeon).", "The learned potential PET-OMat, screening and relaxations of candidate slabs, 3 runs (at most 112 atoms): from 39 s (1 face) to 1.8 min (12 faces) on 16 vCPUs, summing to 3.1 min.", "r²SCAN relaxation in a fixed cell, 3 runs (cell with vacuum): from 90 s (27 atoms, 50 k-points, 5 steps) to 5.7 min (45 atoms, 25 k-points, 4 steps) on 16 vCPUs (AMD EPYC), summing to 8.8 min.", "r²SCAN single point, 3 runs (cell with vacuum): from 60 s (27 atoms, 98 k-points) to 1.9 min (27 atoms, 126 k-points) on 16 vCPUs (AMD EPYC), summing to 4.0 min.", "r²SCAN single point, 3 runs (9 atoms): from 59 s (1,421 k-points) to 2.6 min (1,568 k-points) on 4 vCPUs (AMD EPYC), summing to 5.0 min.", "Together these used 4.6 vCPU-hours.", "These runs were for 3 cuts of its faces together."]}}